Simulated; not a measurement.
{"formula": "Y6GeTe2Se3", "space_group": "C2/m", "property": "relaxed structure and formation energy", "method": {"name": "r²SCAN+rVV10", "program": "dft"}, "notes": ["A learned potential took the relaxation's first steps, and DFT finished it. No distortion of lower symmetry was looked for, except any that an order of spins or orbitals brings, so the crystal may be unstable against one.", "The values with spin–orbit coupling rest on a further run, with no atom moved. All the others leave it out.", "The hull is built from a list of measured and predicted phases of these elements, in the same method. Most of those were relaxed by a learned potential and then loosely by DFT, which in a few left the potential's cell as it was.", "In our tests the cohesive energies of 22 transition metals missed by 0.4 eV per atom on average, and a compound carries its elements' errors in proportion.", "The states at the Fermi level are averaged over about 0.1 eV.", "A label such as Y1 counts that element's sites, in the structure's order.", "The formation energy is relative to hcp Y (ferromagnetic in r²SCAN+rVV10, unlike the real metal; the moments lower that metal by about 40 meV per Y atom), diamond Ge, trigonal Te and trigonal Se.", "Our list of phases has no other structure of this formula, so none was compared."], "structure": {"cell": {"a": 7.275, "b": 12.574, "c": 7.18, "beta": 109.62}, "sites": [["Y", "4i", 0.2179, 0, 0.7358], ["Y", "8j", 0.2389, 0.1536, 0.2588], ["Ge", "2a", 0, 0, 0], ["Te", "4g", 0, 0.335, 0], ["Se", "2d", 0, 0.5, 0.5], ["Se", "4h", 0, 0.176, 0.5]], "relaxed_in": "r²SCAN+rVV10", "before_relaxation": {"source": "a calculated one from the Alexandria database", "space_group": "C2/m", "cell": {"a": 7.324, "b": 12.666, "c": 7.228, "beta": 109.66}, "sites": [["Y", "4i", 0.2175, 0, 0.7353], ["Y", "8j", 0.2391, 0.1534, 0.2597], ["Ge", "2a", 0, 0, 0], ["Te", "4g", 0, 0.335, 0], ["Se", "2d", 0, 0.5, 0.5], ["Se", "4h", 0, 0.1761, 0.5]]}}, "values": {"formation_energy_eV_per_atom": -1.78, "energy_above_hull_meV_per_atom": 28, "cohesive_energy_eV_per_atom": 5.38, "band_gap_eV": 0.0, "states_at_fermi_level_per_eV_per_atom": 0.38, "unenhanced_sommerfeld_coefficient_mJ_per_K2_per_mol_of_atoms": 0.91, "density_g_per_cm3": 5.89, "volume_Å3_per_atom": 25.78, "magnetic_order": "none", "formation_energy_with_spin_orbit_eV_per_atom": -1.777, "band_gap_with_spin_orbit_eV": 0.0, "states_at_fermi_level_with_spin_orbit_per_eV_per_atom": 0.39, "dimensions_of_bonding": 3, "is_polar": false, "nearest_neighbours_Å": {"Y–Ge": 2.83, "Y–Se": 2.85, "Y–Te": 3.07}, "neighbours": {"Y1": "1 Ge at 2.85 Å, 3 Se (2 at 2.91 and 1 at 3.07 Å) and 2 Te at 3.08 Å", "Y2": "1 Ge at 2.83 Å, 3 Se (2 at 2.85 and 1 at 3.00 Å) and 2 Te at 3.07 and 3.08 Å", "Ge": "6 Y (4 at 2.83 and 2 at 2.85 Å) [octahedron, angles 85 to 95°]", "Te": "6 Y (2 at 3.07 and 4 at 3.08 Å)", "Se1": "6 Y (4 at 2.85 and 2 at 3.07 Å)", "Se2": "6 Y (2 at 2.85, 2 at 2.91 and 2 at 3.00 Å)"}, "shortest_distances_of_other_pairs_Å": {"Y–Y": 3.78}, "lowest_mixture_of_other_formulas": [{"formula": "Y2TeSe", "space_group": "P6_3/mmc", "share_of_atoms": 0.333, "formation_energy_eV_per_atom": -1.85, "structure_is_by_analogy": true}, {"formula": "Y4GeSe3", "space_group": "I4/mmm", "share_of_atoms": 0.333, "formation_energy_eV_per_atom": -1.907, "structure_is_from": "Alexandria"}, {"formula": "Y4GeTe2Se", "space_group": "P2/m", "share_of_atoms": 0.333, "formation_energy_eV_per_atom": -1.668, "structure_is_from": "Alexandria"}], "energy_above_that_mixture_meV_per_atom": 28}, "notes_on_the_results": {"notes": ["Through its 2 Te and 3 Se, each Y shares edges with 8 Y, and corners with 9 Y (Y–Se/Te–Y 84 to 180°). That count leaves out Ge.", "No lower state came from starting with parallel spins."], "on_the_method": {"known_error": "On compounds with a large volume per atom in our tests, it missed measured formation enthalpies by 0.06 eV per atom and volumes by 1.7% on average. Its competing phases and elements may have used any of our builds. Put on one zero, their energies agreed within 0.13 meV per atom in nine of ten, but about one magnetic run in fifty ended in another state."}}, "run_times": {"relaxation_and_ground_state": ["The learned potential PET-MAD, first guess at the structure, which DFT may not use (12 atoms): 9 s on 4 vCPUs (AMD EPYC).", "r²SCAN+rVV10 single point (12 atoms, 36 k-points, spin-polarised): 26 s on 4 vCPUs (AMD EPYC).", "r²SCAN+rVV10 single point, 4 runs (12 atoms): from 8 s (5×5×5 k-mesh, light settings) to 17 s (288 k-points) on 16 vCPUs (AMD EPYC), summing to 51 s.", "r²SCAN+rVV10 relaxation (12 atoms, 5×5×5 k-mesh, 4 steps): 15 s on 16 vCPUs (AMD EPYC).", "r²SCAN+rVV10 single point with band energies (12 atoms, 160 k-points, bands at 241 k-points): 24 s on 16 vCPUs (AMD EPYC).", "r²SCAN+rVV10 single point with density of states (12 atoms, 4×4×4 k-mesh, 8×8×8 k-mesh for the density of states): 12 s on 16 vCPUs (AMD EPYC).", "r²SCAN+rVV10+SOC single point with density of states (12 atoms, 4×4×4 k-mesh, 8×8×8 k-mesh for the density of states): 51 s on 16 vCPUs (AMD EPYC).", "Together these used 43 vCPU-minutes."]}}